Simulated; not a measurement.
{"subject": "In₂O₃ with F on 2.08% of the O sites (9.5×10²⁰ cm⁻³)", "series": ["Dopants on 2.08% of the O sites of In₂O₃ (9.5×10²⁰ cm⁻³)", "F on O in In₂O₃"], "host": {"name": "In₂O₃", "space_group": "Ia-3", "conventional_vectors_ang": {"a": [0.0, 0.0, -10.157], "b": [0.0, 10.157, 0.0], "c": [10.157, 0.0, 0.0]}, "about": "Its lattice was relaxed beforehand in our DFT code, with r²SCAN.", "conduction_edge_at": "Γ", "valence_edge_at": "0.19 of the way from Γ to H"}, "cell": {"about": "One neutral dopant in a periodic cell with the undoped lattice, so the dopants form an ordered array, all of them substitutional, with no pairs, clusters or compensating defects. It doesn't show whether so much can be dissolved, or how much of it would be active in a real sample. In particular, one neutral dopant can't form a negative DX centre by taking another's electron.", "formula": "In32O47F", "nearest_dopants_apart_ang": 10.2, "vectors_ang": [[10.157, 0.0, 0.0], [0.0, 10.157, 0.0], [0.0, 0.0, 10.157]]}, "structure": {"method": "r²SCAN in VASP 6.6.1 (our patched build), on a k-mesh of 3×3×3, through Γ, with our own optimiser. PBEsol first relaxed 6 starts with no symmetry in a cell of 80 atoms: the dopant on its site, with its neighbours moved out or in, with a bond broken in either of two ways, and shaken. r²SCAN then relaxed the lowest few there, each with the symmetry that it nearly had, and the best once more with no symmetry and a bond stretched. A form with less symmetry is taken only if it's lower by about 0.03 eV. In r²SCAN, a dopant whose valence differs from the replaced atom's began with a moment, and unless one is given lost it, or was lower without it. A hybrid's own relaxation, which wasn't run, might trap a carrier that this leaves free.", "site": "O site, beside 4 In", "point_group": "1", "keeps_the_site's_symmetry": true, "dopant's_move_ang": 0.12, "bonds_ang": ["In 2.222", "In 2.295", "In 2.349", "In 2.432"], "the_replaced_atom's_bonds_ang": ["In 2.135", "In 2.183", "In 2.205", "In 2.228"], "atoms_near_the_dopant_ang": ["F 0.000 0.000 0.000", "In -0.951 1.102 1.679", "In -0.915 -1.588 -1.380", "In 1.738 0.745 -1.392", "In 1.355 -1.561 1.281", "O 0.462 -0.527 -2.659", "O 0.522 -0.151 2.707", "O 2.752 -0.502 0.100", "O -1.843 2.128 0.067", "O 0.524 -2.777 -0.312", "O 0.525 2.237 -2.258", "O -2.310 -0.184 -2.255", "O -2.236 -0.518 2.353", "O -2.227 -2.455 0.116", "O 0.433 2.626 2.372", "O 2.762 2.249 -0.322", "In -0.905 1.038 -3.487", "O 0.091 -2.933 2.454", "In -0.900 3.585 -1.284", "In -3.440 1.367 -1.288", "In -0.899 -1.504 3.776"]}, "lattice_strain": {"method": "r²SCAN in VASP 6.6.1 (our patched build): the doped cell's stress, less the undoped cell's and corrected for the plane waves' cutoff and the forces left on its atoms, over the host's stiffness. This is the strain that would free the cell, to first order, averaged over the dopant's orientations. It includes the free carriers' own effect. The bands below are at the undoped lattice, and the gap's further change is the undoped host's under this strain, in r²SCAN.", "known_error": "Against measured lattices, for 17 dopants in Si, Ge, diamond, GaAs, GaSb and two oxides, the median error in the strain over the dopants' density was 0.25 Å³, or 9%, with every sign right, which passed our check. In those oxides, Nb's in SrTiO₃ was 1% too large, and Sn's in In₂O₃ 37% too small. It has no layered host.", "mean_linear_strain_percent": 0.22, "linear_strain_over_the_dopants'_density_ang3": 2.3, "gap's_further_change_eV": -0.037}, "bands": {"method": "Each method is a self-consistent run in VASP 6.6.1 (our patched build) on the structure above, with a Gaussian smearing of 0.08 eV and no spin–orbit coupling. Our own script unfolds its orbitals by projecting them on the host's Bloch states. A doped cell's band edge is where most of the weight of the host's edge state has gone, so the dopant's own states may lie in the gap beyond it. Where the dopant splits degenerate states, an edge or valley is the mean of those that fold onto one k-point of the cell. Changes are from the same cell with no dopant, and an edge's own shift is against the mean potential at the cores of the host's atoms beyond the dopant's neighbours. A share on an atom is that of the weight within all the atoms' spheres. Carriers count as free where over half of their orbital (or 35%, if that gives a whole number of them) lies on the host's few states nearest the edge, or nearly all on its nearest dozen, and the edge itself holds some. Two filled orbitals that share one such state evenly count as one. The plane waves reach 430 eV, with the PAW files F, In_d_GW and O_GW. The undoped host's Fermi surface for that many carriers comes from fine k-meshes of its primitive cell, in the same method, at 0 K, and gives the rigid bands' values. The unfolded band's shift and slope at one pair of k-points then give the values with the dopant, and those with the same carriers in a uniform background in its place. Those points lie away from the array's Bragg planes, on HSE06's surface for the nearest of 0.5, 1, 2 or 3 carriers in the cell. An ordered array also slows an orbital just by mixing in the host's states that it folds nearby, as a random alloy wouldn't. So the slope is divided by that which the same mixture of up to 14 of the nearest would have in the rigid bands. The Fermi level and the edges keep the array's repulsion between those states, except among nearly level ones, whose mean is taken. The optical mass is ne²/ε₀ωp², with ωp unscreened, so a measured plasma edge lies lower by about √ε∞. It has no enhancement by phonons. None of these functionals has the carriers' dynamical screening, which narrows a real doped crystal's gap, and only the hybrid has part of their exchange. The absorption edge is the lowest vertical transition that the carriers don't block, whether or not it's allowed, with no excitons or band tails. The band that holds no carriers is taken to shift as its edge does. The array folds host states near the conduction edge onto each other, and the dopant's self-consistent potential mixes them. The scattering potential is the root-mean-square matrix element between those that first become nearly level, about 1.21 eV from the edge and 0.62 Å⁻¹ apart, times the cell's volume. Where a second band is nearly level at the same wavevector, the mean includes the element with it too, which may be zero by symmetry. In the Born approximation the rate of scattering between them goes as its square. It isn't a mobility, and says nothing of scattering between other states. It's left out where the dopant mixes them strongly with further levels.", "known_error": "The masses missed our check against measured plasma energies: for 10 pairs of host and dopant, HSE06's median error was 32%, and the meta-GGAs' 19 to 34%. In HSE06, Mo in In₂O₃ got no mass, and counts as a miss. P in Ge was within 1%, Sn in In₂O₃ about 10% too light, C in GaAs 45% too heavy, and Nb in SrTiO₃ 65% too light. Two labs' masses for Al in ZnO themselves differ by a factor of 1.8. The rise of the absorption edge, or of the Fermi level over the valence edge, missed our check: for 10 donors in oxides and GaN, HSE06's was always above the measured one, by a median of 0.24 eV, or 82%, and the meta-GGAs' by 0.23 to 0.29 eV. It had the right order in 39 of the 41 pairs of one lab's samples that differ by over 0.05 eV. The gap's narrowing by carriers missed our check: for Si in β-Ga₂O₃ and Zn in GaAs, HSE06 gave only about 12% of that inferred from measurements, and the meta-GGAs about 5%. In our tests on F in ZnO and Al in Si, a cutoff of 620 eV with finer grids moved the meta-GGAs' change of gap, Fermi level and mass by at most 1%. For Al in 54 atoms of Si, a finer k-mesh moved HSE06's by 3%, 1% and under 1%. The array's shape matters. For 147 dopants in two shapes of cell, scaled to one concentration, r²SCAN's change of gap differed by a median of 0.012 eV (28% of it), and for one in ten by over 0.04 eV, or more than its own size. Between two shapes of cell, for 120 donors and acceptors in r²SCAN, the dopant's effect on the Fermi level differed by a median of 0.006 eV (2% of its depth), and for one in ten by over 0.04 eV (9%). Its effect on the mass differed by under 4% of the mass for nine in ten. ", "HSE06, a screened hybrid": {"k_mesh": "2×2×2, shifted off Γ", "spin": "It was run without spin.", "outcome": "Each dopant gives 1 free electron to the host's conduction band, or 9.5×10²⁰ cm⁻³.", "undoped_gap_eV": 2.587, "gap_change_eV": -0.136, "conduction_edge": {"shift_eV": -0.164, "weight_kept_percent": 99, "on_the_dopant_percent": 0.4}, "valence_edge": {"shift_eV": -0.028, "weight_kept_percent": 97, "on_the_dopant_percent": 0.0}, "free_electrons": {"with_the_dopant": {"fermi_level_above_the_conduction_edge_eV": 1.218, "fermi_level_above_the_valence_edge_eV": 3.668, "absorption_edge's_rise_eV": 1.092, "optical_mass_in_electron_masses": 0.37, "unscreened_plasma_energy_eV": 1.89}, "undoped_in_a_uniform_background": {"gap_change_eV": -0.108, "fermi_level_above_the_conduction_edge_eV": 1.23, "absorption_edge's_rise_eV": 1.133, "optical_mass_in_electron_masses": 0.367, "unscreened_plasma_energy_eV": 1.89}, "undoped_with_rigid_bands": {"fermi_level_above_the_conduction_edge_eV": 1.201, "absorption_edge's_rise_eV": 1.211, "optical_mass_in_electron_masses": 0.374, "unscreened_plasma_energy_eV": 1.88, "states_at_the_fermi_level_per_eV_cm3": 1.5e+21}}, "band_at_the_fermi_surface": {"slope_over_the_undoped_band's": 1.01, "with_only_the_seven_nearest_put_down_to_the_array": 1.01, "with_the_array's_own_slowing": 1.01, "weight_kept_percent": 99, "on_the_dopant_percent": 0.6, "mostly_in_its_shell": "s", "on_the_replaced_atom_when_undoped_percent": 1.0}, "scattering_potential_for_electrons_eV_ang3": 29.0}, "r²SCAN, a meta-GGA": {"k_mesh": "3×3×3, through Γ", "spin": "It was run without spin.", "outcome": "Each dopant gives 1 free electron to the host's conduction band, or 9.5×10²⁰ cm⁻³.", "undoped_gap_eV": 1.647, "gap_change_eV": -0.05, "conduction_edge": {"shift_eV": -0.078, "weight_kept_percent": 99, "on_the_dopant_percent": 0.3}, "valence_edge": {"shift_eV": -0.027, "weight_kept_percent": 97, "on_the_dopant_percent": 0.0}, "free_electrons": {"with_the_dopant": {"fermi_level_above_the_conduction_edge_eV": 1.201, "fermi_level_above_the_valence_edge_eV": 2.798, "absorption_edge's_rise_eV": 1.163, "optical_mass_in_electron_masses": 0.391, "unscreened_plasma_energy_eV": 1.84}, "undoped_in_a_uniform_background": {"gap_change_eV": -0.02, "fermi_level_above_the_conduction_edge_eV": 1.212, "absorption_edge's_rise_eV": 1.204, "optical_mass_in_electron_masses": 0.388, "unscreened_plasma_energy_eV": 1.84}, "undoped_with_rigid_bands": {"fermi_level_above_the_conduction_edge_eV": 1.207, "absorption_edge's_rise_eV": 1.219, "optical_mass_in_electron_masses": 0.389, "unscreened_plasma_energy_eV": 1.84, "states_at_the_fermi_level_per_eV_cm3": 1.6e+21}, "rigid_bands'_change_with_spin_orbit_coupling": {"fermi_level's_depth_eV": -0.001, "optical_mass_percent": 0}}, "band_at_the_fermi_surface": {"slope_over_the_undoped_band's": 0.99, "with_only_the_seven_nearest_put_down_to_the_array": 0.99, "with_the_array's_own_slowing": 0.99, "weight_kept_percent": 99, "on_the_dopant_percent": 0.5, "mostly_in_its_shell": "s", "on_the_replaced_atom_when_undoped_percent": 0.9}, "scattering_potential_for_electrons_eV_ang3": 25.0}, "TASK, a meta-GGA made for band gaps": {"k_mesh": "3×3×3, through Γ", "spin": "It was run without spin.", "outcome": "Each dopant gives 1 free electron to the host's conduction band, or 9.5×10²⁰ cm⁻³.", "undoped_gap_eV": 2.672, "gap_change_eV": -0.079, "conduction_edge": {"shift_eV": -0.108, "weight_kept_percent": 99, "on_the_dopant_percent": 0.4}, "valence_edge": {"shift_eV": -0.029, "weight_kept_percent": 97, "on_the_dopant_percent": 0.0}, "free_electrons": {"with_the_dopant": {"fermi_level_above_the_conduction_edge_eV": 1.108, "fermi_level_above_the_valence_edge_eV": 3.701, "absorption_edge's_rise_eV": 1.043, "optical_mass_in_electron_masses": 0.397, "unscreened_plasma_energy_eV": 1.82}, "undoped_in_a_uniform_background": {"gap_change_eV": -0.053, "fermi_level_above_the_conduction_edge_eV": 1.119, "absorption_edge's_rise_eV": 1.081, "optical_mass_in_electron_masses": 0.394, "unscreened_plasma_energy_eV": 1.83}, "undoped_with_rigid_bands": {"fermi_level_above_the_conduction_edge_eV": 1.11, "absorption_edge's_rise_eV": 1.124, "optical_mass_in_electron_masses": 0.396, "unscreened_plasma_energy_eV": 1.82, "states_at_the_fermi_level_per_eV_cm3": 1.6e+21}}, "band_at_the_fermi_surface": {"slope_over_the_undoped_band's": 1.0, "with_only_the_seven_nearest_put_down_to_the_array": 1.0, "with_the_array's_own_slowing": 0.99, "weight_kept_percent": 99, "on_the_dopant_percent": 0.5, "mostly_in_its_shell": "s", "on_the_replaced_atom_when_undoped_percent": 0.9}, "scattering_potential_for_electrons_eV_ang3": 26.0}, "LAK, a meta-GGA made for gaps and bonding": {"k_mesh": "3×3×3, through Γ", "spin": "It was run without spin.", "outcome": "Each dopant gives 1 free electron to the host's conduction band, or 9.5×10²⁰ cm⁻³.", "undoped_gap_eV": 1.913, "gap_change_eV": -0.045, "conduction_edge": {"shift_eV": -0.072, "weight_kept_percent": 99, "on_the_dopant_percent": 0.4}, "valence_edge": {"shift_eV": -0.027, "weight_kept_percent": 97, "on_the_dopant_percent": 0.0}, "free_electrons": {"with_the_dopant": {"fermi_level_above_the_conduction_edge_eV": 1.163, "fermi_level_above_the_valence_edge_eV": 3.031, "absorption_edge's_rise_eV": 1.128, "optical_mass_in_electron_masses": 0.394, "unscreened_plasma_energy_eV": 1.83}, "undoped_in_a_uniform_background": {"gap_change_eV": -0.006, "fermi_level_above_the_conduction_edge_eV": 1.174, "absorption_edge's_rise_eV": 1.178, "optical_mass_in_electron_masses": 0.391, "unscreened_plasma_energy_eV": 1.83}, "undoped_with_rigid_bands": {"fermi_level_above_the_conduction_edge_eV": 1.172, "absorption_edge's_rise_eV": 1.182, "optical_mass_in_electron_masses": 0.392, "unscreened_plasma_energy_eV": 1.83, "states_at_the_fermi_level_per_eV_cm3": 1.6e+21}}, "band_at_the_fermi_surface": {"slope_over_the_undoped_band's": 0.99, "with_only_the_seven_nearest_put_down_to_the_array": 0.99, "with_the_array's_own_slowing": 0.99, "weight_kept_percent": 98, "on_the_dopant_percent": 0.5, "mostly_in_its_shell": "s", "on_the_replaced_atom_when_undoped_percent": 0.9}, "scattering_potential_for_electrons_eV_ang3": 31.0}, "agreement": "The methods agree on the number of free carriers. At the undoped lattice the gap narrows in HSE06, r²SCAN, TASK and LAK. Against the rigid bands', the optical mass changes by no more than 8% in HSE06, r²SCAN, TASK and LAK."}, "run_times": ["PBEsol relaxation of a doped cell in VASP, 6 runs (80 atoms): 318 to 1,190 s each on 8 vCPUs (AMD EPYC, Intel Xeon).", "r²SCAN relaxation of a doped cell in VASP, 4 runs (80 atoms): 1,359 to 6,589 s each on 32 vCPUs (AMD EPYC, Intel Xeon).", "r²SCAN bands of the doped cell in VASP (80 atoms): 1,894 s on 32 vCPUs (AMD EPYC).", "r²SCAN bands of the undoped cell in VASP (80 atoms): 659 s on 32 vCPUs (AMD EPYC).", "r²SCAN bands of the undoped cell with carriers in a uniform background in VASP (80 atoms): 745 s on 32 vCPUs (AMD EPYC).", "TASK bands of the doped cell in VASP (80 atoms): 3,670 s on 32 vCPUs (AMD EPYC).", "the undoped cell's bands in VASP, with no result: 1,878 s on 32 vCPUs (Intel Xeon).", "TASK bands of the undoped cell in VASP (80 atoms): 966 s on 32 vCPUs (AMD EPYC).", "TASK bands of the undoped cell with carriers in a uniform background in VASP (80 atoms): 1,816 s on 32 vCPUs (AMD EPYC).", "LAK bands of the doped cell in VASP (80 atoms): 2,141 s on 32 vCPUs (AMD EPYC).", "LAK bands of the undoped cell in VASP (80 atoms): 661 s on 32 vCPUs (Intel Xeon).", "LAK bands of the undoped cell with carriers in a uniform background in VASP (80 atoms): 913 s on 32 vCPUs (AMD EPYC).", "HSE06 bands of the doped cell in VASP (80 atoms): 10,556 s on 32 vCPUs (AMD EPYC).", "HSE06 bands of the undoped cell in VASP (80 atoms): 4,072 s on 32 vCPUs (AMD EPYC).", "HSE06 bands of the undoped cell with carriers in a uniform background in VASP (80 atoms): 5,181 s on 32 vCPUs (Intel Xeon).", "r²SCAN stress of the doped cell in VASP (80 atoms): 3,496 s on 32 vCPUs (AMD EPYC).", "r²SCAN stress of the undoped cell in VASP (80 atoms): 1,470 s on 16 vCPUs (AMD EPYC)."]}